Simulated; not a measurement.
{"formula": "CaPd6Pt6", "space_group": "Immm", "property": "electric field gradients and quadrupole couplings", "method": {"name": "r²SCAN", "program": "our DFT code", "known_error": "These runs use's own PAW data, which differ from the ground state's."}, "notes": ["The gradients are for atoms at rest. Vzz is the tensor's principal value of largest size. A coupling is the size of eQVzz/h, for the isotope's tabulated quadrupole moment Q (Stone, IAEA, INDC(NDS)-0833, 2021). A site's number counts its element's sites in the structure's order.", "Spin–orbit coupling is left out, which can move the gradients at and beside Pt. In our tests it moved some heavy elements' by next to nothing, and Bi's in Bi₂Se₃ by over half."], "caution": "Some of these results are doubtful; see the notes after them.", "values": {"sites": {"Ca": {"Vzz_1e21_V_per_m2": 0.17, "asymmetry": 0.26, "isotope": "43Ca", "quadrupole_coupling_size_MHz": 0.169, "highest_NQR_line_MHz": 0.036}, "Pd1": {"Vzz_1e21_V_per_m2": -4.1, "asymmetry": 0.74, "isotope": "105Pd", "quadrupole_coupling_size_MHz": 65.5, "highest_NQR_line_MHz": 18.1}, "Pd2": {"Vzz_1e21_V_per_m2": 2.55, "asymmetry": 0.42, "isotope": "105Pd", "quadrupole_coupling_size_MHz": 40.7, "highest_NQR_line_MHz": 11.8}, "Pd3": {"Vzz_1e21_V_per_m2": -0.68, "asymmetry": 0.19, "isotope": "105Pd", "quadrupole_coupling_size_MHz": 10.9, "highest_NQR_line_MHz": 3.24}, "Pt1": {"Vzz_1e21_V_per_m2": 5.22, "asymmetry": 0.19, "Vzz_axis": "along b"}, "Pt2": {"Vzz_1e21_V_per_m2": 3.48, "asymmetry": 0.46, "Vzz_axis": "at 85° to its shortest bond (to Pt)"}}}, "structure": {"cell": {"a": 5.289, "b": 8.979, "c": 9.099}, "sites": [["Ca", "2a", 0, 0, 0], ["Pd", "4g", 0, 0.3478, 0], ["Pd", "4i", 0, 0, 0.348], ["Pd", "4j", 0.5, 0, 0.1984], ["Pt", "4h", 0, 0.2689, 0.5], ["Pt", "8k", 0.25, 0.25, 0.25]], "relaxed_in": "r²SCAN", "starting_structure": "a calculated one from the Alexandria database"}, "ground_state": {"method": "r²SCAN", "program": "our DFT code", "energy_above_hull_meV_per_atom": 44, "magnetic_order": "none"}, "notes_on_the_results": {"notes": ["At Pt2, a coarser mesh of k-points changes the gradient by 16%.", "By Löwdin's projections in our DFT code, Pt1's d orbitals hold 8.97 electrons, and dxy + dx²−y² − (dxz + dyz)/2 − dz² is −0.12, with z along the axis of Vzz; Pt2's d orbitals hold 8.93 electrons, and dxy + dx²−y² − (dxz + dyz)/2 − dz² is −0.13, with z along the axis of Vzz. These counts move charge from anions to cations, so they compare only between sites with like neighbours, and to about 0.03 electron. A positive imbalance makes Vzz more positive, but uneven p orbitals, which aren't counted, often outweigh it.", "The gradient at Pd1, Pd2, Pd3, Pt1 and Pt2 is what is left of large parts that cancel. In our repeats of gradients over 0.3 × 10²¹ V/m² that passed our other checks, our DFT code's and VASP's sizes differed by over a quarter at 3 of 36 sites of Pd.", "At Ca, Pd1, Pd2 and Pd3, a coarser mesh of k-points may change the gradient by up to a quarter, or by 0.04 × 10²¹ V/m² where it is small.", "We haven't compared a gradient at Pt1 and Pt2 with measurement, so the known error doesn't cover it."]}, "run_times": {"this_property": ["Our DFT code, r²SCAN single point with electric field gradients (13 atoms, 864 k-points): 1.8 min on 4 vCPUs (Intel Xeon).", "Our DFT code, r²SCAN single point with electric field gradients on a coarser k-mesh as a check (13 atoms, 500 k-points): 1.8 min on 4 vCPUs (Intel Xeon).", "Our DFT code, r²SCAN single point (13 atoms, 500 k-points): 29 s on 16 vCPUs (Intel Xeon).", "Together these used 22 vCPU-minutes."]}}